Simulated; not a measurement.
{"formula": "RbGeVI6", "space_group": "P312", "property": "refractive index and optical absorption", "method": {"name": "r²SCAN+U+rVV10 by independent particles, moved to HSE06's gap, without excitons, local fields, phonons or spin–orbit coupling", "program": "dft", "known_error": "We have no test on magnets, and in our tests on 54 other crystals with direct gaps over 1.2 eV, it missed the refractive index measured below the gap by 3% on average."}, "notes": ["Spin–orbit coupling, which is left out, narrows the band gap by an estimated 0.11 eV, and may move the onsets by as much.", "HSE06 can hold up moments and open a false gap in a compound that is really a metal, as many with one d electron or a mixed valence are.", "The onsets share the error of HSE06's gap. In our tests on 44 magnetic insulators of 3d metals, HSE06 missed the measured gap, mostly an edge of absorption, by 0.7 eV on average, and was usually too wide.", "Coordinates of k are in the reciprocal axes of the conventional cell.", "The remaining notes are on the crystal's structure and ground state.", "In our tests on five chlorides and bromides, the gap in r²SCAN with a U was up to 1.5 eV too narrow.", "With spin–orbit coupling a gap in r²SCAN+U+rVV10 is usually too narrow, so it needn't be nearer the real one than the gap without.", "r²SCAN+U+rVV10 can choose the wrong magnetic order, or give one to a crystal that really has none."], "caution": "Some of these results are doubtful; see the notes after them.", "structure": {"cell": {"a": 7.433, "c": 7.862}, "sites": [["Rb", "1a", 0, 0, 0], ["Ge", "1d", "1/3", "2/3", 0.5], ["V", "1f", "2/3", "1/3", 0.5], ["I", "6l", 0.3758, 0.0183, 0.2923]], "relaxed_in": "r²SCAN+U+rVV10 (U = 1 eV on V)", "starting_structure": "a calculated one from the Alexandria database"}, "values": {"refractive_index_at_long_wavelengths": 2.29, "electronic_permittivity": 5.24, "refractive_index_at_589_nm": 2.34, "refractive_index_at_589_nm_by_polarisation": {"across c": 2.36, "along c": 2.31}, "birefringence_at_long_wavelengths": 0.297, "birefringence_at_589_nm": 0.12, "abbe_number": null, "onset_of_direct_absorption_at_1_per_μm_eV": 1.37, "onset_above_band_gap_eV": 0.03, "onset_of_direct_absorption_at_10_per_μm_eV": 1.43, "direct_absorption_at_589_nm_per_μm": 5.4, "efficiency_of_an_ideal_solar_cell_0.5_μm_thick_by_direct_absorption_percent": 28.3}, "ground_state": {"method": "r²SCAN+U+rVV10", "program": "dft", "energy_above_hull_meV_per_atom": 80, "magnetic_order": "ferromagnetic", "kind_of_order_is_decided_in_this_method": false}, "notes_on_the_results": {"notes": ["Every transition is moved up by 0.92 eV, which makes the least direct gap 1.37 eV, as in HSE06. The band gap in HSE06 is 1.34 eV, and without phonons nothing is absorbed between the two.", "The transition across r²SCAN+U+rVV10's least direct gap, at a point near k = (0.27, −0.13, 0.43), is weak: its Kane energy 2|p|²/m is 0.15 eV, as a mean over polarisations (0.22 across c and 0.01 along c). The first transition at that point whose mean Kane energy is 1 eV or more lies 2.63 eV higher. But absorption is strong just above that gap, so the transition across the least direct gap doesn't describe the edge.", "Some polarisation reaches 1 per μm at 1.37 eV, and at 1.47 eV all of them do, a spread of 0.10 eV. By axis, it is first reached at 1.37 eV across c and 1.47 eV along c.", "Up to 8 eV, the mean ε₂, smoothed by 0.1 eV, has 5 peaks, of which the lowest in energy and the most prominent are 3.8 at 1.5 eV, 0.91 at 2.2 eV, 7.4 at 4.7 eV and 7.8 at 5.4 eV.", "Light of 589 nm lies above the direct gap, so the index there is the real part of a complex one, which we haven't tested and which can change fast with the wavelength. The mean index rises by 0.1655 from 656 to 486 nm, for an Abbe number of 8.0, which doesn't count, since the crystal absorbs at or near those wavelengths.", "Sunlight (AM1.5G) offers 35.1 mA/cm² above the band gap of 1.34 eV, of which a film 500 nm thick on a mirror, with no reflection at its front, absorbs 29.6. With only the radiative loss of a perfect absorber with that gap, a film's efficiency would be 28.3%. That is as uncertain as the absorption near the edge.", "The shift exceeds the gap that it corrects, so the strength of the absorption near the edge is uncertain. Where that absorption is strong, the index is uncertain too, even at long wavelengths. In a magnet one shift for all transitions is crude, and those within an ion's own shell, which colour many such crystals, are missing. If p, d or f levels of I form a band edge, spin–orbit coupling mixes them, which can brighten a weak or forbidden transition, though not one that parity forbids, and can shrink the spread between polarisations.", "The order of its spins splits polarisations that the given structure makes alike, so the spread of the onsets is unsure, and the birefringence may owe something to that order.", "The remaining notes are on the crystal's structure and ground state.", "The magnetic order is undecided, since the lowest states are too close to rank with confidence."]}, "run_times": {"this_property": ["HSE06 single point with band energies (9 atoms, 3×3×3 k-mesh, bands at 8 k-points, spin-polarised): 3.0 min on 16 vCPUs (Intel Xeon).", "r²SCAN+U+rVV10 single point with independent-particle optics (9 atoms, 108 k-points, 138 bands, k·p interpolation between the k-points, spin-polarised): 3.3 min on 16 vCPUs (AMD EPYC).", "r²SCAN+U+rVV10 single point with independent-particle optics (9 atoms, 108 k-points, 1 k-point for the optics, 19 empty bands, spin-polarised): 2.8 min on 16 vCPUs (Intel Xeon).", "Together these used 2.4 vCPU-hours."]}}